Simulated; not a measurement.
{"formula": "LaCo2Si4", "space_group": "Pnma", "property": "Bader charges", "method": {"name": "r²SCAN, with Bader's analysis of the density", "program": "our DFT code", "known_error": "In our tests on over 100 crystals, our DFT code's and VASP's mean charges of an element differed by 0.01 e in the median, and by about 0.3 e at most, in perchlorates, where our DFT code's match a calculation with all the electrons."}, "notes": ["Sites are numbered by element in the order of the structure's list, and are given only where an element's atoms differ by 0.05 e or more.", "A Bader charge is not an oxidation state: in a salt it's usually smaller, and in an alloy it also counts how the atoms share the space.", "Our own script averages the atoms' charges, and gives any maximum of the density on a bond between two like atoms of a non-metal or metalloid to those atoms.", "Electrons between the atoms, as in an electride, count as an atom's unless the density has a maximum there.", "The remaining notes are on the crystal's structure and ground state.", "r²SCAN puts the magnetic metals Cr, Fe and Co too low in energy beside many of their compounds, so one that has been made can seem unstable, most of all where that element is among its competing phases."], "caution": "The crystal's structure or ground state is in some doubt; see the notes after the results.", "values": {"mean_charges_e": {"La": 1.46, "Co": -0.85, "Si": 0.06}, "charges_of_unlike_sites_e": {"Co1": -0.97, "Co2": -0.73, "Si1": 0.37, "Si2": 0.03, "Si3": 0.11, "Si4": -0.27}, "mean_basin_volumes_Å3": {"La": 20.3, "Co": 13.7, "Si": 14.2}}, "structure": {"cell": {"a": 16.119, "b": 3.899, "c": 6.643}, "sites": [["La", "4c", 0.1137, 0.25, 0.0084], ["Co", "4c", 0.2293, 0.25, 0.5489], ["Co", "4c", 0.4636, 0.25, 0.8622], ["Si", "4c", 0.0952, 0.25, 0.499], ["Si", "4c", 0.2926, 0.25, 0.2334], ["Si", "4c", 0.3107, 0.25, 0.8474], ["Si", "4c", 0.4639, 0.25, 0.2154]], "relaxed_in": "r²SCAN", "starting_structure": "a guess, made by putting other elements into a known structure and scaling its cell"}, "ground_state": {"method": "r²SCAN", "program": "our DFT code", "energy_above_hull_meV_per_atom": 36, "magnetic_order": "none"}, "notes_on_the_results": {"notes": ["The remaining notes are on the crystal's structure and ground state.", "The crystal's relaxation moved far from the starting structure."]}, "run_times": {"this_property": ["Our DFT code, r²SCAN single point with Bader charges (28 atoms, 252 k-points): 30 s on 16 vCPUs (AMD EPYC)."]}}